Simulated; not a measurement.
{"formula": "Sc3S", "space_group": "Cmcm", "property": "phonon spectrum", "method": {"name": "harmonic phonons by finite displacements in r²SCAN", "program": "The DFT code for the forces and phonopy 4.13 for the interpolation, with our own scripts for the force constants and sums", "known_error": "In our tests on crystals that r²SCAN makes magnetic metals, the highest optical frequency at Γ, without any longitudinal shift, was typically 4% from the measured one and at worst 19% (12 crystals), but it gave a stable ferromagnet (hcp Co) a large imaginary mode in two programs."}, "notes": ["The force constants are from frozen waves at 6 distinct wavevectors, on a superlattice that is at least 7 Å across.", "The electrons are smeared by 0.15 eV, which weakens any anomaly that comes from the Fermi surface.", "On a superlattice under 10 Å across the displacements may be off by 5% or more, since it has few of the long waves on which they rest.", "The sums over the modes are given whether or not the crystal survives to each temperature, and leave out anharmonicity, thermal expansion, the electrons' part and the spins' part.", "The k-points can move a metal's low modes far: in our tests a denser mesh raised one by half in one metal, and made a large imaginary one real in another.", "The spectrum is that of this magnetic state, and weak moments that the real metal lacks could hide an instability.", "An instability that the Fermi surface causes between the calculated wavevectors could be missed, as could a weak one to a uniform strain.", "The Debye temperature is that of a Debye spectrum with the same mean frequency, and can lie far from the usual one, which rests on the sound waves.", "The dispersion's lines are in the reciprocal axes of the conventional cell, and run from Γ up to the wave that doubles the primitive cell. A point with * is interpolated, which is least sure for the lowest branches, and can make a real mode imaginary. On a superlattice under 10 Å across, a low mode with * can be off by half or more, as one was in our test of HfVGe.", "Wavevectors q are in the reciprocal axes of the conventional cell. After ≡ comes the shortest equivalent one."], "caution": "The crystal's structure or ground state is in some doubt; see the notes after the results.", "values": {"has_imaginary_modes": false, "highest_frequency_cm-1": 306, "optical_frequencies_at_gamma_cm-1": [133, 137, 149, 171, 173, 185, 187, 193, 198, 205, 216, 218, 219, 225, 230, 263, 266, 271, 274, 283, 285], "frequencies_at_zone_boundary_cm-1": {"q = (1, 0, 0) ≡ (0, 1, 0)": [62, 90, 103, 119, 123, 161, 161, 162, 179, 181, 197, 204, 212, 215, 216, 234, 236, 243, 245, 253, 265, 266, 282, 283], "q = (0, 0, 1/2)": [67, 67, 95, 95, 119, 119, 163, 163, 187, 187, 195, 195, 212, 212, 217, 217, 240, 240, 252, 252, 275, 275, 283, 283], "q = (1, 0, 1/2) ≡ (0, 1, 1/2)": [86, 86, 121, 121, 138, 138, 159, 159, 178, 178, 190, 190, 216, 216, 226, 226, 235, 235, 254, 254, 262, 262, 282, 282], "q = (1/2, 1/2, 0)": [104, 116, 130, 132, 152, 162, 175, 182, 188, 190, 197, 202, 206, 211, 224, 230, 231, 238, 248, 251, 263, 264, 304, 305], "q = (1/2, 1/2, 1/2)": [106, 106, 130, 130, 159, 159, 177, 177, 192, 192, 200, 200, 212, 212, 221, 221, 236, 236, 249, 249, 264, 264, 306, 306]}, "dispersion_cm-1": {"(ζ, 0, 0)": {"ζ = 0": [0, 0, 0, 133, 137, 149, 171, 173, 185, 187, 193, 198, 205, 216, 218, 219, 225, 230, 263, 266, 271, 274, 283, 285], "ζ = 1/4*": [95, 109, 125, 138, 145, 147, 162, 167, 177, 178, 197, 198, 201, 211, 221, 221, 224, 241, 251, 265, 266, 268, 293, 298], "ζ = 1/2*": [102, 113, 132, 141, 145, 162, 178, 182, 186, 197, 199, 200, 202, 208, 222, 230, 232, 236, 248, 252, 263, 264, 304, 305], "ζ = 3/4*": [95, 100, 120, 138, 155, 156, 169, 175, 185, 185, 186, 193, 209, 212, 229, 230, 236, 240, 244, 254, 256, 265, 292, 296], "ζ = 1": [62, 90, 103, 119, 123, 161, 161, 162, 179, 181, 197, 204, 212, 215, 216, 234, 236, 243, 245, 253, 265, 266, 282, 283]}, "(0, ζ, 0)": {"ζ = 0": [0, 0, 0, 133, 137, 149, 171, 173, 185, 187, 193, 198, 205, 216, 218, 219, 225, 230, 263, 266, 271, 274, 283, 285], "ζ = 1/4*": [22, 30, 42, 133, 138, 144, 171, 174, 177, 189, 190, 207, 207, 209, 222, 224, 225, 230, 262, 265, 270, 272, 283, 285], "ζ = 1/2*": [42, 57, 77, 130, 132, 146, 166, 170, 180, 180, 193, 203, 211, 215, 219, 228, 231, 232, 258, 262, 268, 268, 283, 284], "ζ = 3/4*": [56, 80, 98, 122, 125, 156, 163, 168, 174, 187, 189, 210, 211, 215, 215, 233, 235, 237, 251, 256, 265, 267, 282, 283], "ζ = 1": [62, 90, 103, 119, 123, 161, 161, 162, 179, 181, 197, 204, 212, 215, 216, 234, 236, 243, 245, 253, 265, 266, 282, 283]}, "(0, 0, ζ)": {"ζ = 0": [0, 0, 0, 133, 137, 149, 171, 173, 185, 187, 193, 198, 205, 216, 218, 219, 225, 230, 263, 266, 271, 274, 283, 285], "ζ = 1/8*": [15, 24, 30, 123, 139, 156, 157, 180, 184, 184, 195, 198, 204, 215, 216, 222, 225, 233, 260, 265, 272, 274, 283, 285], "ζ = 1/4*": [31, 48, 59, 108, 138, 145, 164, 167, 182, 189, 196, 201, 202, 213, 214, 224, 227, 239, 254, 263, 273, 275, 283, 284], "ζ = 3/8*": [49, 72, 79, 98, 117, 143, 154, 170, 182, 192, 192, 198, 210, 212, 213, 221, 233, 246, 248, 258, 274, 276, 283, 284], "ζ = 1/2": [67, 67, 95, 95, 119, 119, 163, 163, 187, 187, 195, 195, 212, 212, 217, 217, 240, 240, 252, 252, 275, 275, 283, 283]}}, "density_of_states": {"bin_width_cm-1": 20, "percent_of_modes": [0, 0, 1, 1, 3, 5, 7, 8, 10, 13, 12, 14, 9, 9, 5, 3]}, "mean_frequency_cm-1": 200, "mean_frequency_by_element_cm-1": {"Sc": 191, "S": 225}, "debye_temperature_of_the_mean_frequency_K": 383, "widest_gap_cm-1": 6, "branch_groups": [{"branches": 22, "range_cm-1": [0, 276], "kinetic_energy_percent": {"Sc": 80, "S": 20}}, {"branches": 2, "range_cm-1": [282, 306], "kinetic_energy_percent": {"S": 76, "Sc": 24}}], "zero_point_energy_meV_per_atom": 37.1, "vibrational_free_energy_meV_per_atom": {"50 K": 37, "100 K": 35, "200 K": 21, "298 K": -4, "600 K": -121, "1000 K": -335}, "vibrational_entropy_J_per_K_mol_atoms": {"50 K": 1.4, "100 K": 7.2, "200 K": 19.4, "298 K": 28.2, "600 K": 44.9, "1000 K": 57.4}, "isochoric_heat_capacity_J_per_K_mol_atoms": {"50 K": 4.1, "100 K": 13.3, "200 K": 20.9, "298 K": 23.0, "600 K": 24.4, "1000 K": 24.8}, "isochoric_specific_heat_at_298_K_J_per_g_K": 0.551, "mean_on_site_force_constant_N_per_m": {"Sc": 104, "S": 103}, "rms_displacement_along_one_axis_at_298_K_Å": {"Sc": 0.083, "S": 0.087}, "rms_displacement_along_one_axis_at_0_K_Å": {"Sc": 0.047, "S": 0.052}, "rms_displacement_by_axis_at_298_K_Å": {"Sc": {"a": 0.086, "b": 0.082, "c": 0.08}, "S": {"a": 0.072, "b": 0.097, "c": 0.089}}}, "structure": {"cell": {"a": 3.534, "b": 10.901, "c": 8.306}, "sites": [["Sc", "4c", 0, 0.072, 0.25], ["Sc", "8f", 0, 0.3593, 0.0495], ["S", "4c", 0, 0.7578, 0.25]], "relaxed_in": "r²SCAN", "starting_structure": "a calculated one from the Alexandria database"}, "ground_state": {"method": "r²SCAN", "program": "dft", "energy_above_hull_meV_per_atom": 71, "magnetic_order": "antiferromagnetic", "kind_of_order_is_decided_in_this_method": false}, "notes_on_the_results": {"notes": ["The zone's boundary is listed only where a wave doubles the cell. The softest mode there has 77% of its kinetic energy on Sc and 23% on S, and moves the atoms mostly along c.", "The forces are those of its calculated antiferromagnetic order at 0 K.", "The remaining notes are on the crystal's structure and ground state.", "The magnetic order is undecided, since the lowest states are too close to rank with confidence. DFT often gives a metal weak moments that the real one lacks, so this one's may not be real."]}, "run_times": {"this_property": ["r²SCAN single point, 34 runs (spin-polarised): from 18 s (8 atoms, 640 k-points) to 11 min (16 atoms, 320 k-points) on 16 vCPUs, summing to 88 min.", "phonopy, phonon spectrum and thermal properties from given force constants (8 atoms): 1 s on 4 vCPUs (AMD EPYC).", "phonopy, phonon density of states from given force constants (8 atoms): 1 s on 4 vCPUs (AMD EPYC).", "phonopy, phonon dispersion from given force constants (8 atoms): 2 s on 4 vCPUs (AMD EPYC).", "Together these used 23 vCPU-hours."]}}